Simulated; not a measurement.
{"formula": "KGdMo2O8", "space_group": "P-1", "property": "effective masses", "method": {"name": "r²SCAN without spin–orbit coupling or phonons, as the bare bands' conductivity masses, averaged over each edge's carriers at 300 K", "program": "The DFT code and BoltzTraP2 26.3.1", "known_error": "We have no test on magnets or on bands as narrow as its electrons' and holes', whose masses depend strongly on the functional, and whose real carriers often hop as small polarons."}, "notes": ["A carrier's mass is the harmonic mean over directions.", "The distance to the next band is the least at one k-point, among the states within 0.1 eV of the edge.", "Spin–orbit coupling on its heavy atoms can change the masses markedly.", "The moments are held in their order, which a real crystal may have lost at 300 K. Another order, even of nearly the same energy, can halve or double a heavy mass.", "Coordinates of k are in the reciprocal axes of the conventional cell.", "The remaining notes are on the crystal's structure and ground state.", "In a wide-gap oxide of Ti, V, Nb, Ta, Mo or W, the gap in r²SCAN is typically 0 to 15% below the measured edge of absorption, by our tests.", "r²SCAN can choose the wrong magnetic order, or give one to a crystal that really has none."], "caution": "The crystal's structure or ground state is in some doubt; see the notes after the results.", "values": {"electron_mass_mₑ": 19, "electron_masses_by_direction_mₑ": {"at 12° from [1−10]": 11, "at 19° from [110]": 24, "at 8° from c": 43}, "electron_density_of_states_mass_mₑ": 13, "effective_density_of_conduction_states_at_300_K_per_cm3": 1.2e+21, "conduction_bottom_at": "Γ", "distance_to_the_next_conduction_band_of_its_spin_eV": 0.01, "hole_mass_mₑ": 10, "hole_masses_by_direction_mₑ": {"at 2° from a": 4.8, "along [01−1]": 20, "at 28° from the normal to the ac plane": 35}, "hole_density_of_states_mass_mₑ": 13, "effective_density_of_valence_states_at_300_K_per_cm3": 1.1e+21, "valence_top_at": "near k = (0.01, −0.17, 0.31)", "distance_to_the_next_valence_band_of_its_spin_eV": 0.0}, "structure": {"cell": {"a": 5.286, "b": 6.914, "c": 10.677, "alpha": 93.98, "beta": 103, "gamma": 112.46}, "sites": [["K", "2i", 0.19, 0.3055, 0.0567], ["Gd", "2i", 0.3075, 0.1866, 0.4382], ["Mo", "2i", 0.0424, 0.4279, 0.6714], ["Mo", "2i", 0.4249, 0.0618, 0.7832], ["O", "2i", 0.0544, 0.3573, 0.306], ["O", "2i", 0.175, 0.0595, 0.6295], ["O", "2i", 0.2387, 0.4102, 0.8185], ["O", "2i", 0.2544, 1.0018, 0.9042], ["O", "2i", 0.2727, 0.8124, 0.4147], ["O", "2i", 0.2827, 0.4831, 0.5679], ["O", "2i", 0.2882, 0.6945, 0.1579], ["O", "2i", 0.4301, 0.1267, 0.2493]], "relaxed_in": "r²SCAN", "starting_structure": "a calculated one from the Materials Project"}, "ground_state": {"method": "r²SCAN", "program": "dft", "energy_above_hull_meV_per_atom": 0, "magnetic_order": "antiferromagnetic", "kind_of_order_is_decided_in_this_method": false}, "notes_on_the_results": {"notes": ["The valence band comes within 0.02 eV of its top at Γ too.", "The remaining notes are on the crystal's structure and ground state.", "The magnetic order is undecided, since the lowest states are too close to rank with confidence."]}, "run_times": {"this_property": ["r²SCAN single point with band energies, 6 runs (24 atoms, 126 k-points, spin-polarised): from 61 s (bands at 14 k-points) to 3.3 min (bands at 320 k-points) on 16 vCPUs (AMD EPYC), summing to 12 min.", "BoltzTraP2, band interpolation and Boltzmann transport (24 atoms, 24 bands, 361 irreducible k-points): 14 s on 4 vCPUs (AMD EPYC).", "Together these used 3.3 vCPU-hours."]}}